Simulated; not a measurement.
{"formula": "MgFePd6", "space_group": "P4/mmm", "property": "magnetic moments under pressure", "method": {"name": "r²SCAN, from cells of slightly less and more volume with the shape and atoms relaxed, at 0 K", "program": "dft", "known_error": "In our tests of r²SCAN on three strongly magnetic metals, the net moment's fall with pressure was within 12% of the measured one in two of them, but three times too small in YFe₂, and in 29 crystals whose d ln m/d ln V was 1 or more, another meta-GGA found no magnetic order in half, and typically differed by a factor of two in the rest."}, "notes": ["The remaining notes are on the crystal's structure and ground state.", "r²SCAN puts the magnetic metals Cr, Fe and Co too low in energy beside many of their compounds, so one that has been made can seem unstable, most of all where that element is among its competing phases.", "r²SCAN can give a metal moments that are too large, or that the real one lacks, and can choose the wrong order."], "values": {"log_moment_slope_with_log_volume": 0.33, "hydrostatic_bulk_modulus_GPa": 161}, "structure": {"cell": {"a": 3.904, "c": 7.754}, "sites": [["Mg", "1a", 0, 0, 0], ["Fe", "1b", 0, 0, 0.5], ["Pd", "1c", 0.5, 0.5, 0], ["Pd", "1d", 0.5, 0.5, 0.5], ["Pd", "4i", 0, 0.5, 0.2581]], "relaxed_in": "r²SCAN", "starting_structure": "a calculated one from the Alexandria database"}, "ground_state": {"method": "r²SCAN", "program": "dft", "energy_above_hull_meV_per_atom": 7, "magnetic_order": "ferromagnetic"}, "notes_on_the_results": {"notes": ["With 2% less and more volume (steps of 0.02 in ln V), and the shape and atoms relaxed, in the same magnetic order, the pressure changes by +3.39 and −3.05 GPa, which is a bulk modulus of 161 GPa. Each 1% of volume changes a by 0.34% and c by 0.33%.", "The integral of the spin density's size, which is 0.69 μB per atom, changes by −0.72% when squeezed and by +0.60% when stretched, so d ln m/d ln V is 0.33. The net moment changes by −0.034 and +0.029 μB per formula unit."]}, "run_times": {"this_property": ["r²SCAN relaxation in a fixed cell, 5 runs (8 atoms, 810 k-points, spin-polarised): from 16 s (1 step) to 23 s (3 steps) on 16 vCPUs (AMD EPYC), summing to 1.7 min."]}}